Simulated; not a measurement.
{"formula": "MgIr6Si4", "space_group": "P-6m2", "property": "orbital make-up of the electronic states", "method": {"name": "r²SCAN, with Löwdin's projections of the states", "program": "our DFT code", "known_error": "In our tests on 61 crystals, our DFT code and VASP agreed within 0.05 eV on a centre and 1 point on a share nine times in ten, but another choice of orbitals often changes a share by 10 to 60% of itself, and typically moves a centre by 0.1 eV, or by 0.3 for an early metal's d and 0.7 for a metal's p."}, "notes": ["Our DFT code projects the states on free atoms' orbitals, made orthogonal by Löwdin's method, and our own script averages over energy, so counts and shares are approximate.", "A shell's centre is the mean energy of the middle 80% of its filled states, over all its element's atoms, and its marks are the means around their 10% and 90% points. Its count includes its share of the bonds, so a formally empty shell has one too.", "Energies are from the Fermi level, and states are counted down to −12 eV, or −17 for Si 3p. A shell may have gaps between its marks, so its centre is a mean and needn't be a level. Weight in a distant band can pull a mark far out, and the centre too.", "Densities of states are of both spins, and are converged to about 5%, except beside narrow peaks and in dips. Those at the Fermi level are averaged over about 0.1 eV, so beside a steep edge they take in its tail.", "The rest of the states lies in shells that aren't named, such as most elements' outer s, or in no orbital, as between the atoms. Most metals' empty p shells aren't projected on, so their neighbours' counts and shares take in part of that weight.", "These states are calculated without spin–orbit coupling, which would split Ir 5d."], "values": {"filled_shells": {"Ir 5d": {"electrons_per_atom": 8.1, "centre_eV": -3.47, "lower_mark_eV": -6.5, "upper_mark_eV": -1.2}, "Si 3p": {"electrons_per_atom": 2.8, "centre_eV": -5.03, "lower_mark_eV": -8.1, "upper_mark_eV": -1.7}}, "states_at_the_fermi_level_per_eV_per_atom": 0.28, "mean_states_per_eV_per_atom_in_ranges_from_the_fermi_level": {"−1.5 to 0 eV": 0.56, "−0.3 to 0 eV": 0.35, "0 to 0.3 eV": 0.32, "0 to 1.5 eV": 0.31}, "shares_at_the_fermi_level_percent": {"Ir 5d": 69, "Si 3p": 16, "the rest": 15}, "states_at_the_fermi_level_per_eV_per_atom_of_its_element": {"Ir 5d": 0.35, "Si 3p": 0.12}}, "structure": {"cell": {"a": 7.015, "c": 3.705}, "sites": [["Mg", "1a", 0, 0, 0], ["Ir", "3j", 0.5339, 0.4661, 0], ["Ir", "3k", 0.1942, 0.8058, 0.5], ["Si", "1c", "1/3", "2/3", 0], ["Si", "3k", 0.806, 0.194, 0.5]], "relaxed_in": "r²SCAN", "starting_structure": "a calculated one from the Alexandria database"}, "ground_state": {"method": "r²SCAN", "program": "our DFT code", "energy_above_hull_meV_per_atom": 9, "magnetic_order": "none"}, "notes_on_the_results": {"notes": ["Within 1.5 eV of the Fermi level the density of states, per eV and atom and averaged over about 0.1 eV, is highest (1.27) at the lower end of that range. Within 1.5 eV of the Fermi level it is lowest (0.23) at −0.65 eV."]}, "run_times": {"this_property": ["Our DFT code, r²SCAN single point with density of states (11 atoms, 360 k-points, 2,178-point k-mesh for the density of states): 21 s on 16 vCPUs (AMD EPYC)."]}}